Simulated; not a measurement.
{"formula": "TiTeS", "space_group": "P3m1", "property": "band gap", "method": {"name": "HSE06, without phonons or spin–orbit coupling, but for the values that name the coupling", "program": "dft", "known_error": "In our tests HSE06 closed several narrow gaps, of up to 0.3 eV, and an optical one of 0.75 eV. A zero can also be false where the real crystal has a lower symmetry."}, "notes": ["The calculation keeps the crystal's symmetry, so it could miss a gap that needs orbitals or charges to order, or atoms to pair."], "structure": {"cell": {"a": 3.586, "c": 6.31}, "sites": [["Ti", "1a", 0, 0, 0], ["Te", "1b", "1/3", "2/3", 0.2959], ["S", "1c", "2/3", "1/3", 0.8064]], "relaxed_in": "r²SCAN+rVV10", "starting_structure": "a calculated one from the Materials Project"}, "values": {"band_gap_eV": 0.0, "band_gap_with_spin_orbit_eV": 0.0}, "ground_state": {"method": "r²SCAN+rVV10", "program": "dft", "energy_above_hull_meV_per_atom": 15, "band_gap_eV": 0.0, "band_gap_with_spin_orbit_eV": 0.0, "magnetic_order": "none"}, "notes_on_the_results": {"notes": ["When HSE06 is made self-consistent with spin–orbit coupling, there is still no gap."]}, "run_times": {"this_property": ["HSE06 single point with band energies (3 atoms, 243 k-points, bands at 3 k-points): 21 s on 16 vCPUs (AMD EPYC).", "HSE06 single point (3 atoms, 243 k-points): 10 s on 16 vCPUs (AMD EPYC 9R45).", "r²SCAN+SOC single point with band energies (3 atoms, 450 k-points, with a search for the band edges over many further k-points): 16 s on 4 vCPUs (AMD EPYC).", "HSE06+SOC single point with band energies (3 atoms, 243 k-points, bands at 2 k-points): 1.9 min on 16 vCPUs (AMD EPYC).", "r²SCAN single point, 2 runs (3 atoms): 5 s (196 k-points) and 25 s (3,600 k-points) on 4 vCPUs.", "r²SCAN single point with band energies (3 atoms, 847 k-points, bands at 375 k-points): 7 s on 4 vCPUs (Intel Xeon 6975P-C).", "Together these used 41 vCPU-minutes."]}}